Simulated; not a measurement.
{"what": "the Si 2p, O 1s and N 1s XPS lines at a defect", "defect": "Si in place of Ti", "place": "in the electrode's outer plane at interface 1", "stack": "orthorhombic Hf₀.₅Zr₀.₅O₂ between TiN(111) electrodes with 5.6 more O per nm²", "series": ["XPS lines: The electrode's outermost Ti site at interface 1, in a stack of orthorhombic Hf₀.₅Zr₀.₅O₂ between TiN(111) electrodes with 5.6 more O per nm², by what takes it"], "model": "The clean cell has 374 atoms and an area of 160 Å², with sides of 15.2 and 10.5 Å. It repeats the electrode and the oxide with no vacuum, so it's a shorted capacitor with two interfaces, whose outer planes of metal are 18.1 Å apart. The electrode is 7 atomic planes of rock-salt TiN(111), ending in Ti. It's strained by +1.6% and +1.3% in the plane, to fit the oxide, which has r²SCAN's lattice. The oxide has 9 O atoms beyond its formula for each interface. Its interior is polarised across the layers, from interface 2 towards interface 1, and its planes of Hf and Zr alternate. From interface 1 to 2, its planes of 12 cations have 20, 24, 25, 24, 24, 24 and 21 O atoms before, between and after them. The oxide's first layer at interface 1 is polarised the other way, which makes a head-to-head wall about 5 Å in, with an extra O atom. The learned potential PET-MAD annealed its faces from 2200 K, with springs that kept the electrode whole and the layers from mixing. r²SCAN took the lowest of 3 such stacks, tried 14 local disturbances on it (none of the last round lowered it by over 0.06 eV), and relaxed its atoms and period. It is one model, and a real interface has many structures. The Zr atoms at the head-to-head wall can trap electrons, which then count in the charge state of a defect beside them.", "method": "XPS binding energies by ΔSCF in VASP 6.6.1, with plane waves to 420 eV and PAW potentials, in the meta-GGA r²SCAN, the meta-GGA LAK and the GGA PBEsol, each self-consistent. A binding energy is the total energy with one core electron taken from one atom, less the ground state's, with the atoms held. The valence electrons relax about the hole. The hole is spherical and has no spin, and the other core electrons are frozen, so there are no multiplets, spin–orbit splittings, satellites or widths. The structures were relaxed beforehand in our DFT code's r²SCAN. The runs have the one k-point (¼, ¼, 0), 0.2 eV of Gaussian smearing and no spin. The electron goes to the Fermi level, so the cell stays neutral. The hole's periodic images are removed by this study's own model of a Gaussian charge between grounded plates, with the oxide's calculated optical permittivity. The metal's electrons screen the hole, partly on its own atom, whose gain is counted in the bands within about 1 eV of the Fermi level. Holes are made only in the metal and within about 5.5 Å of it, since in so small a cell a further one and its images can pull the oxide's conduction band down to the Fermi level. The defect has the lowest form that a search found near its site, from starts that were built by rule or proposed by learned potentials. It's named as it was built, and its bonds show what it became. Only a few of the added and near atoms have a hole. Most near ones were picked for a bond to an added atom or for the largest change of their potential in our DFT code, so they aren't typical. The Fermi level sets its charge. Its own images are removed by that model too, with the static permittivity and a charge that is fitted to the far atoms' levels. The PAW files are Hf_sv_GW, N, O, Si_GW, Ti_sv and Zr_sv. Where mixing didn't settle, a run went on by direct minimisation, and any error from FEXCP is that first try's.", "known_errors": "Against measurements, this study's HSE06 values (r²SCAN's at metals) were off on average by 0.32 eV (28.4%) in 55 shifts of atoms at interfaces or defects (with the right sign in 50 of the 51 of 0.3 eV or more), 0.33 eV (12.1%) in 16 shifts between layers (with the right sign in 16 of the 16 of 0.3 eV or more) and 0.42 eV (42% of a typical shift of 1 eV) in 38 lines counted from another element's or from a metal's Fermi level. Our marks are 25% with nine right signs in ten for each of the first two groups, and 0.5 eV for the third. By those, the first misses. Without GeO₂'s values, whose miss led us to change Ge's PAW file, the first group was 0.29 eV (26.6%) off, and the first misses. 49 more measured values have no calculated one. A measured peak's assignment to a bonding is itself often inferred, and some were measured on another shell, as Ga's and Ge's 3d. Of the shifts in the first two groups, Si's 36 were 0.20 eV (10.8%) off; O's 12 were 0.50 eV (32.1%) off. As a test of the frozen core, HSE06's shifts between gas molecules were set against all-electron ΔSCF in PySCF: Si 2p was, on average over 5 shifts, 0.26 eV (12%) too large; O 1s was, on average over 15 shifts, 0.02 eV (1%) off; N 1s was, on average over 5 shifts, 0.07 eV (2%) off. The oxide's binding energies include this model's interface dipole, and are probably too high: against 18 measurements, such stacks' barriers for electrons in our DFT code's HSE06 were 0.8 eV off on average (25%) with oxidised interfaces and 1.3 eV (42%) with stoichiometric ones, mostly too low. In r²SCAN, in two stacks on Ru, a 4 × 4 mesh of k-points lowered the metal's line by 0.12 to 0.13 eV, which can be most of a metal atom's shift, and six of the oxide's by up to 0.06 eV (6% of a shift of 1 eV). In four stacks, twice the area moved eight of the oxide's lines by −0.07 to +0.12 eV. It raised most those whose hole draws part of an electron into the oxide, as happens where the barrier is low. ", "notes": ["The oxide's first layer at interface 1 is polarised the other way, which makes a head-to-head wall about 5 Å in, with an extra O atom. The Zr atoms at the head-to-head wall can trap electrons, which then count in the charge state of a defect beside them.", "No value is given where the hole and its periodic images pull an empty level of the oxide down to the Fermi level, and so draw electrons from the metal, which sudden photoemission need not do. That is so in r²SCAN, LAK and PBEsol for O186 in the clean stack and O174 in the clean stack."], "conventions": "A shift is positive where the binding energy is higher, and counts from a layer's mean line in the clean stack: O 1s from that of the orthorhombic Hf₀.₅Zr₀.₅O₂ and N 1s from that of the electrode. A mean line is that of the layer's regular inner atoms, with their mean initial state and the mean screening of up to three of them. In the oxide they are those 3 to 5.5 Å from the metal, which screens them more than it would a thick film, and so unevenly that this zero is uncertain by a few tenths of an eV. A shift's initial-state part is that of the core's Kohn–Sham level in the ground state, and its final-state part is the rest, which comes from how the hole is screened. Each binding energy is calculated as a difference from the same line in a gas, and put on an absolute scale by the measured Si 2p at 107.3 eV in SiH₄ (as given in Ozaki, arXiv:1607.05544, 2016), O 1s at 539.9 eV in H₂O (as given in Huang, J. Chem. Theory Comput., 20, 7990, 2024) and N 1s at 405.56 eV in NH₃ (as given in Huang, J. Chem. Theory Comput., 20, 7990, 2024). A shift uses no measured value. Bader charges are our DFT code's, in r²SCAN, without the hole. Atoms keep their numbers in the clean stack. A depth counts from the plane that divides two layers, which an interface's own atoms can lie on either side of. Added atoms follow the last. A change is an atom's binding energy with the defect, less its own in the clean stack. Places in Å count from the defect's centre, with z across the layers.", "mean_lines_of_the_clean_stack": [{"line": "N 1s", "layer": "electrode", "inner_atoms": 20, "of_which_a_hole_counts_in_the_mean": 1, "shift_eV": "the zero", "N 1s binding energy from the Fermi level, eV": {"r²SCAN": 396.98, "LAK": 396.9, "PBEsol": 397.24}, "standard_deviation_of_their_initial_state_shifts_in_PBEsol_eV": 0.02}, {"line": "O 1s", "layer": "orthorhombic Hf₀.₅Zr₀.₅O₂", "inner_atoms": 49, "of_which_a_hole_counts_in_the_mean": 1, "shift_eV": "the zero", "O 1s binding energy from the Fermi level, eV": {"r²SCAN": 531.78, "LAK": 531.75, "PBEsol": 531.77}, "standard_deviation_of_their_initial_state_shifts_in_PBEsol_eV": 0.37, "part of the line that is screening by the other layers, in the continuum model, eV": -0.31}], "the_same_atoms_in_the_clean_stack": [{"atom": "O143", "place": "1.5 Å outside the electrode's outer plane at interface 1", "bonds_angstrom": {"Hf154": 2.135, "Ti121": 2.171, "Hf156": 2.274, "Ti138": 2.321, "Ti137": 2.485}, "bader_charge": -1.44, "O 1s shift, eV": {"r²SCAN": 0.02, "LAK": 0.07, "PBEsol": 0.0}, "parts_of_PBEsol's_shift_eV": {"initial_state": 0.51, "final_state": -0.51}, "O 1s binding energy from the Fermi level, eV": {"r²SCAN": 531.8, "LAK": 531.82, "PBEsol": 531.77}}, {"atom": "N120", "place": "1.1 Å into the electrode from the electrode's outer plane at interface 1", "bonds_angstrom": {"Ti140": 2.049, "Ti121": 2.075, "Ti137": 2.083, "Ti99": 2.101, "Ti98": 2.114, "Ti82": 2.124}, "bader_charge": -1.9, "N 1s shift, eV": {"r²SCAN": 0.69, "LAK": 0.7, "PBEsol": 0.63}, "parts_of_PBEsol's_shift_eV": {"initial_state": 0.48, "final_state": 0.15}, "N 1s binding energy from the Fermi level, eV": {"r²SCAN": 397.67, "LAK": 397.6, "PBEsol": 397.87}}], "with_the_defect": [{"place": "in the electrode's outer plane at interface 1", "new_bonds_angstrom": {"N101–Si375": 1.78, "N104–Si375": 1.85, "N120–Si375": 1.86, "O143–Si375": 1.86, "O363–Si375": 1.83}, "atoms_with_a_hole": [{"atom": "Si375", "which": "added", "place": "in the electrode's outer plane at interface 1", "bonds_angstrom": {"N101": 1.783, "O363": 1.833, "N104": 1.85, "O143": 1.86, "N120": 1.863}, "bader_charge": 3.12, "Si 2p binding energy from the Fermi level, eV": {"r²SCAN": 102.38, "LAK": 102.53, "PBEsol": 102.17}}, {"atom": "O143", "which": "bonded to the added Si", "place": "1.3 Å outside the electrode's outer plane at interface 1", "bonds_angstrom": {"Si375": 1.86, "Hf154": 2.192, "Ti138": 2.419, "Hf156": 2.426, "Ti137": 2.428}, "bader_charge": -1.53, "O 1s shift, eV": {"r²SCAN": 0.45, "LAK": 0.52, "PBEsol": 0.38}, "parts_of_PBEsol's_shift_eV": {"initial_state": 0.68, "final_state": -0.3}, "O 1s binding energy from the Fermi level, eV": {"r²SCAN": 532.23, "LAK": 532.27, "PBEsol": 532.15}, "change_eV": {"r²SCAN": 0.43, "LAK": 0.45, "PBEsol": 0.38}, "parts_of_PBEsol's_change_eV": {"initial_state": 0.17, "final_state": 0.21}}, {"atom": "N120", "which": "bonded to the added Si", "place": "0.9 Å into the electrode from the electrode's outer plane at interface 1", "bonds_angstrom": {"Si375": 1.863, "Ti137": 2.097, "Ti140": 2.107, "Ti82": 2.186, "Ti99": 2.205, "Ti98": 2.451}, "bader_charge": -2.01, "N 1s shift, eV": {"r²SCAN": 0.56, "LAK": 0.6, "PBEsol": 0.49}, "parts_of_PBEsol's_shift_eV": {"initial_state": 0.26, "final_state": 0.23}, "N 1s binding energy from the Fermi level, eV": {"r²SCAN": 397.54, "LAK": 397.5, "PBEsol": 397.73}, "change_eV": {"r²SCAN": -0.13, "LAK": -0.1, "PBEsol": -0.15}, "parts_of_PBEsol's_change_eV": {"initial_state": -0.22, "final_state": 0.07}}], "near_atoms_angstrom": {"Si375": [0.0, 0.0, 0.0], "N101": [-0.02, 1.49, -0.98], "O363": [1.27, 0.65, 1.15], "N104": [1.32, -0.95, -0.89], "O143": [-1.2, 0.54, 1.31], "N120": [-1.35, -0.94, -0.87], "O142": [-0.21, -2.03, 1.54], "Ti83": [1.54, 0.71, -2.29], "Ti99": [-1.56, 0.7, -2.33], "Ti122": [1.56, 2.52, 0.01], "Ti138": [-1.56, 2.54, 0.0], "Ti82": [-0.03, -1.97, -2.28], "Ti125": [3.03, -0.19, 0.03], "Ti137": [-3.1, -0.2, 0.0], "Ti124": [1.56, -2.8, 0.03], "Ti140": [-1.53, -2.83, 0.05], "Hf156": [0.36, 1.67, 2.78]}, "PBEsol's initial-state changes of the near atoms' lines, with no hole, eV": {"N101 1s": -0.18, "O363 1s": 0.1, "N104 1s": -0.14, "O143 1s": 0.17, "N120 1s": -0.22, "O142 1s": -0.26, "Ti83 2p": 0.09, "Ti99 2p": 0.1, "Ti122 2p": -0.11, "Ti138 2p": -0.11, "Ti82 2p": 0.01, "Ti125 2p": -0.09, "Ti137 2p": -0.06, "Ti124 2p": 0.01, "Ti140 2p": 0.02, "Hf156 4f": 0.1}}], "agreement_of_the_functionals_on_the_changes": {"margin": 0.1, "all methods": {"on_each_atom's_sign": {"agree": 1, "disagree": 0, "too_close_to_tell": 1}, "on_each_pair's_order": {"agree": 1, "disagree": 0}}, "LAK against r²SCAN": {"on_each_atom's_sign": {"agree": 1, "disagree": 0, "too_close_to_tell": 1}, "on_each_pair's_order": {"agree": 1, "disagree": 0}, "mean_difference": 0.025, "mean_absolute_difference_as_percent_of_the_mean_size": 8.9, "mean_absolute_difference_in_changes_between_atoms_as_percent_of_their_mean_size": 1.8}, "PBEsol against r²SCAN": {"on_each_atom's_sign": {"agree": 2, "disagree": 0}, "on_each_pair's_order": {"agree": 1, "disagree": 0}, "mean_difference": -0.035, "mean_absolute_difference_as_percent_of_the_mean_size": 12.5, "mean_absolute_difference_in_changes_between_atoms_as_percent_of_their_mean_size": 5.4}}, "median minutes for one hole on 32 CPUs, with each functional starting from the last one's orbitals": {"PBEsol": 31.0, "r²SCAN": 24.9, "LAK": 24.3}, "run_times": ["single points of the ground state in VASP, in PBEsol, then r²SCAN, then LAK, 2 runs (374 atoms): 4,543 to 5,656 s each on 32 vCPUs (AMD EPYC).", "single points with a core hole in VASP, in PBEsol, then r²SCAN, then LAK, 9 runs (374 atoms): 2,903 to 10,112 s each on 32 vCPUs (AMD EPYC, Intel Xeon)."]}